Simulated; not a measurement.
{"formula": "Rb3MnSc3Te8", "space_group": "R-3m", "property": "plasma frequency and Fermi velocity", "method": {"name": "r²SCAN+rVV10", "program": "The DFT code and BoltzTraP2 26.3.1", "known_error": "In our tests on 28 metals, its plasma frequencies missed the measured ones by 13% in the median and were mostly too high, most of all in the magnets Fe and FeSn, at 1.7 and 2.6 times the measured."}, "notes": ["BoltzTraP2 interpolated the bands from 146 irreducible k-points. The sums over the Fermi surface are at 300 K, without spin–orbit coupling. The plasma frequency is Drude's, unscreened. All electrons are taken to have one mean free path λ, which isn't calculated. Correlations that make electrons heavier are left out.", "These are the figures of the magnetic order that is given, and can change much with that order.", "The remaining notes are on the crystal's structure and ground state.", "r²SCAN+rVV10 can give a metal moments that are too large, or that the real one lacks, and can choose the wrong order."], "caution": "The crystal's structure or ground state is in some doubt; see the notes after the results.", "values": {"plasma_frequency_eV": 1.83, "rms_fermi_velocity_1e5_m_per_s": 4.36, "resistivity_times_mean_free_path_1e-16_ohm_m2": 65.6, "lowest_plasma_frequency_eV": 0.26, "highest_plasma_frequency_eV": 2.23, "resistivity_times_mean_free_path_along_best_axis_1e-16_ohm_m2": 44.0, "resistivity_times_mean_free_path_along_worst_axis_1e-16_ohm_m2": null, "spin_polarisation_of_current_percent": 53}, "structure": {"cell": {"a": 8.316, "c": 25.96}, "sites": [["Rb", "9d", 0.5, 0, 0.5], ["Mn", "3a", 0, 0, 0], ["Sc", "9e", 0.5, 0, 0], ["Te", "6c", 0, 0, 0.2691], ["Te", "18h", 0.1626, 0.8374, 0.062]], "relaxed_in": "r²SCAN+rVV10", "starting_structure": "a calculated one from the Alexandria database"}, "ground_state": {"method": "r²SCAN+rVV10", "program": "dft", "energy_above_hull_meV_per_atom": 52, "magnetic_order": "ferromagnetic", "kind_of_order_is_decided_in_this_method": false}, "notes_on_the_results": {"notes": ["The plasma frequency is 2.23 eV in the ab plane and 0.26 along c, with a root mean square of 1.83.", "The resistivity times λ is 44.0 × 10⁻¹⁶ Ω m² in the ab plane and 3000 along c, with a harmonic mean of 65.6. A product of over 999 isn't given as a value, since it is only rough, and the k-mesh's noise can make it far too low.", "The mean plasma frequency is 1.60 eV for the majority spin and 0.89 eV for the minority spin, which add in squares. In these sums the two spins have 0.17 and 0.06 states per eV and atom, with root-mean-square velocities of 4.42 and 4.18 × 10⁵ m/s. With one relaxation time, the current's spin polarisation is 53%, in favour of the majority spin.", "The remaining notes are on the crystal's structure and ground state.", "The magnetic order is undecided, since the lowest states are too close to rank with confidence.", "The ground state's Fermi level lies about 0.7 eV below a gap of about 0.4 eV, with 2 holes between them for every 15 atoms."]}, "run_times": {"this_property": ["r²SCAN+rVV10 single point with band energies, 5 runs (15 atoms, 196 k-points, spin-polarised): from 38 s (bands at 28 k-points) to 3.5 min (bands at 320 k-points) on 16 vCPUs, summing to 6.8 min.", "BoltzTraP2, band interpolation and Boltzmann transport, 3 runs (15 atoms, 6 bands): from 3 s (28 irreducible k-points) to 4 s (146 irreducible k-points) on 4 vCPUs (Intel Xeon), summing to 10 s.", "Together these used 1.8 vCPU-hours."]}}